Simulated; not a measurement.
{"formula": "RbNpO2(CO3)", "space_group": "Pmn2_1", "property": "electric field gradients and quadrupole couplings", "method": {"name": "r²SCAN+U (U = 1 eV on Np)", "program": "dft", "known_error": "In our tests on 74 crystals, none a known magnet or with a U, 83 quadrupole couplings lay typically 10% from the measured ones, but small ones can be far off, and in four salts with nearly degenerate d orbitals Fe's Mössbauer splittings were mostly 1.6 to 3 times too large."}, "notes": ["The gradients are for atoms at rest. Vzz is the tensor's principal value of largest size. A coupling is the size of eQVzz/h, for the isotope's tabulated quadrupole moment Q (Stone, IAEA, INDC(NDS)-0833, 2021). A site's number counts its element's sites in the structure's order.", "Spin–orbit coupling is left out, which can move the gradients at and beside Np. In our tests it moved some heavy elements' by next to nothing, and Bi's in Bi₂Se₃ by over half.", "The gradients are those of the magnetic state, whose order, uneven filling of the orbitals or slight distortion can give a site a gradient or an asymmetry that the structure's symmetry forbids. Where it makes a site's atoms differ, the largest is given. An NQR line leaves out the hyperfine field of that order, which would split it.", "The remaining notes are on the crystal's structure and ground state.", "The ground state's moments on neptunium are the spins alone, without the orbital moments that spin–orbit coupling brings. The real moments on neptunium, and their order, may be quite different, or they may vanish.", "r²SCAN+U can choose the wrong magnetic order, or give one to a crystal that really has none."], "caution": "The crystal's structure or ground state is in some doubt; see the notes after the results.", "values": {"sites": {"Rb": {"Vzz_1e21_V_per_m2": -2.59, "asymmetry": 0.67, "Vzz_axis": "towards a neighbouring O", "isotope": "87Rb", "quadrupole_coupling_size_MHz": 8.36, "highest_NQR_line_MHz": 4.48}, "Np": {"Vzz_1e21_V_per_m2": null}, "C": {"Vzz_1e21_V_per_m2": 2.74, "asymmetry": 0.01}, "O1": {"Vzz_1e21_V_per_m2": 10.5, "asymmetry": 0.49, "isotope": "17O", "quadrupole_coupling_size_MHz": 6.49, "highest_NQR_line_MHz": 1.87}, "O2": {"Vzz_1e21_V_per_m2": 2.38, "asymmetry": 0.07, "isotope": "17O", "quadrupole_coupling_size_MHz": 1.47, "highest_NQR_line_MHz": 0.441}, "O3": {"Vzz_1e21_V_per_m2": 2.25, "asymmetry": 0.08, "isotope": "17O", "quadrupole_coupling_size_MHz": 1.39, "highest_NQR_line_MHz": 0.416}, "O4": {"Vzz_1e21_V_per_m2": 11.6, "asymmetry": 0.74, "isotope": "17O", "quadrupole_coupling_size_MHz": 7.17, "highest_NQR_line_MHz": 1.98}}}, "structure": {"cell": {"a": 4.937, "b": 4.413, "c": 13.061}, "sites": [["Rb", "2a", 0, 0.1143, 0], ["Np", "2a", 0, 0.6292, 0.275], ["C", "2a", 0, 0.7485, 0.7769], ["O", "2a", 0, 0.4568, 0.7882], ["O", "2a", 0, 0.6124, 0.135], ["O", "2a", 0, 0.6476, 0.4149], ["O", "4b", 0.2305, 0.8793, 0.7724]], "relaxed_in": "r²SCAN+U (U = 1 eV on Np)", "starting_structure": "a guess, made by putting other elements into another crystal's structure, and relaxing or resizing it with learned potentials"}, "ground_state": {"method": "r²SCAN+U", "program": "dft", "energy_above_hull_meV_per_atom": 0, "magnetic_order": "ferromagnetic", "kind_of_order_is_decided_in_this_method": false}, "notes_on_the_results": {"notes": ["In 10²¹ V/m², Vzz comes out as +55.9 (asymmetry 0.39) at Np. That isn't given as a value, since the f shell may be partly filled, and this calculation can't be relied on for which of its orbitals are filled.", "The remaining notes are on the crystal's structure and ground state.", "The magnetic order is undecided, since the lowest states are too close to rank with confidence.", "The electrons with a U may settle in several states, and this is the lowest that a search found in this cell."]}, "run_times": {"this_property": ["r²SCAN+U single point with electric field gradients (16 atoms, 168 k-points, spin-polarised): 34 s on 16 vCPUs (AMD EPYC)."]}}